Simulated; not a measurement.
{"formula": "Fe3Ga", "space_group": "Pm-3m", "property": "phonon-limited electrical resistivity", "method": {"name": "Harmonic phonons and their coupling to each spin's electrons by linear response in PBEsol, without spin–orbit coupling, and then the Boltzmann equation with the spins held in the ground state's order, whose result our own script scales to the converged plasma energies", "program": "dft", "known_error": "It leaves out magnons and disorder of the spins, and in our tests it gave 0.24 to 0.79 times the measured resistivities of seven magnets that are ordered at 300 K, and Fe's current a polarisation of 21%, against 77% measured in a film (arXiv:2412.20531)."}, "notes": ["The mesh of phonons stands for a supercell 12 Å wide.", "The current is shared between the spins by Ziman's formula, as if only phonons scattered, and no collision flipped a spin.", "Magnons and disorder of the spins are left out. They add to the resistivity and mix the two spins' currents, the more so the nearer the ordering temperature is, which isn't calculated here.", "A magnet's phonons are interpolated plainly, with no correction from the mesh for the Fermi surface, which can put λ a fifth or more off.", "These numbers are for spins that are held in order, which can itself make directions differ. If the real crystal orders only below 300 K, or not at all, then at 300 K its current isn't polarised, and any disordered moments may scatter more than the phonons do.", "It's in PBEsol since the DFT code's linear response in r²SCAN doesn't take magnets.", "The remaining notes are on the crystal's structure and ground state.", "r²SCAN can give a metal moments that are too large, or that the real one lacks, and can choose the wrong order."], "caution": "Some of these results are doubtful; see the notes after them.", "structure": {"cell": {"a": 3.642}, "sites": [["Fe", "3c", 0, 0.5, 0.5], ["Ga", "1a", 0, 0, 0]], "relaxed_in": "r²SCAN", "starting_structure": "a measured one from the Crystallography Open Database"}, "values": {"resistivity_300K_microohm_cm": 22, "current_weighted_mean_free_path_300K_nm": 11, "currents_spin_polarisation_towards_the_majority_percent": 40, "carriers_by_spin": {"majority": {"plasma_energy_eV": 2.6, "states_at_fermi_level_per_eV_per_atom": 0.31, "electron_phonon_coupling_lambda": 0.16, "transport_electron_phonon_coupling": 0.2}, "minority": {"plasma_energy_eV": 2.0, "states_at_fermi_level_per_eV_per_atom": 0.18, "electron_phonon_coupling_lambda": 0.25, "transport_electron_phonon_coupling": 0.28}}}, "ground_state": {"method": "r²SCAN", "program": "dft", "energy_above_hull_meV_per_atom": 0, "magnetic_order": "ferromagnetic"}, "notes_on_the_results": {"notes": ["The values aren't for the structure given, but for the one to which it relaxes again in PBEsol, where its volume is 3.6% smaller. The moments within its atoms' spheres are 12% smaller than the ground state's, and its net moment is 6.82 μB per formula unit, against the ground state's 7.27.", "Any mean free path isn't scaled to the converged plasma energies, and its convergence wasn't checked. With an eighth of the points on the mesh for the Fermi surface, the resistivity differs by under 1%. For any spin that carries much of the current, the full mesh's density of states is within 3% of the converged one. The phonons' own mesh wasn't refined.", "The remaining notes are on the crystal's structure and ground state.", "Only estimates put some other structures of this formula higher, so one may still be lower. They rest partly on a stored DFT result in the DFT code's r²SCAN, and partly on a structure that a learned potential relaxed, and DFT didn't."]}, "run_times": {"this_property": ["PBEsol single point (4 atoms, 256 k-points, spin-polarised): 4 s on 4 vCPUs (AMD EPYC).", "PBEsol relaxation, 2 runs (4 atoms, spin-polarised, 5 steps): 6 s (686 k-points) and 14 s (4,394 k-points) on 4 vCPUs (AMD EPYC).", "PBEsol DFPT electron–phonon coupling with its ground state and Boltzmann resistivity (4 atoms, 864 k-points, 32-point q-mesh, 16,384-point fine k- and q-mesh, spin-polarised): 6.9 min on 16 vCPUs (AMD EPYC).", "Together these used 1.9 vCPU-hours."]}}